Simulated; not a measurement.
{"formula": "Ag3AuSeS", "space_group": "I2_13", "property": "point defect", "of": {"defect": "S on Se's site"}, "method": {"name": "HSE06 supercell at one k-point, with the atoms held where r²SCAN left them after a search in PBEsol, and corrected for its size", "program": "VASP 6.6.1, with our DFT code for the band gap and the permittivities, and pydefect 0.10.1 for the correction"}, "notes": ["Charges from +2 to −2 were calculated, in a supercell of 48 atoms whose images lie 9.9 Å apart. There, at one mean-value k-point, away from Γ, VASP relaxed 15 defect structures with PBEsol, and then, with r²SCAN, the best at each charge that the defect held. A relaxation stops, often at its first step in the second functional, once it is predicted to gain under 4 meV more in the first or 8 meV in the second, and that gain is counted. One that runs out of steps may have up to 50 meV left. The size correction (after Kumagai and Oba) uses a static permittivity of 21, from our DFT code's perturbation theory with r²SCAN. That functional gives this crystal a direct gap of only 0.49 eV, so the permittivity is a rough one, from a coarse k-mesh that avoids the points of high symmetry.", "An electron that might trap itself beside it wasn't sought. Only the nearest neighbours are listed, so longer bonds may be left out.", "The remaining notes are on the crystal's structure and ground state.", "r²SCAN puts Cu's and Ag's filled d levels too high, so such a compound's gap is typically 0.6 to 1.1 eV too narrow, and can close."], "structure": {"cell": {"a": 9.905}, "sites": [["Ag", "12b", 0.3694, 0, 0.25], ["Ag", "12b", 0.8633, 0, 0.25], ["Au", "8a", 0.1245, 0.1245, 0.1245], ["Se", "8a", 0.4808, 0.4808, 0.4808], ["S", "8a", 0.2622, 0.2622, 0.2622]], "relaxed_in": "r²SCAN", "starting_structure": "a calculated one from the Materials Project"}, "values": {"host_band_gap_eV": 1.0, "stable_charges": [0], "transition_levels": []}, "ground_state": {"method": "r²SCAN", "program": "our DFT code", "energy_above_hull_meV_per_atom": 5, "magnetic_order": "none"}, "notes_on_the_results": {"notes": ["VASP then ran HSE06 on one of the defect's structures and on the perfect cell, with the atoms held. Those are the states that were stable in r²SCAN or might become so, and the hybrid hasn't tested any other charge. The valence-band top is the perfect cell's highest level, moved by r²SCAN's step from its k-point to the true top, and the gap of 1.0 eV is HSE06's by our DFT code. These values leave out spin–orbit coupling, which widens the ground state's gap by 0.02 eV.", "The defect is neutral at every Fermi level, with no level found in the gap. No positive state was found to be stable in the gap. No negative state was found to be stable in the gap.", "Counting from the valence-band top, the study from r²SCAN's energies, in the same gap, has no level in the gap.", "At a charge of 0, it has 1 Au at 2.33 Å and 6 Ag at 2.66 to 2.88 Å, where Se had 1 Au at 2.47 Å and 6 Ag at 2.73 to 2.92 Å."], "on_the_method": {"known_error": "This sort of defect wasn't checked systematically, but donors' levels deeper than 0.1 eV were 0.3 eV from measured ones on average, and anion vacancies' 0.5 eV."}}, "run_times": {"this_property": ["Our DFT code, HSE06 single point with band energies (24 atoms, 32 k-points, bands at 1 k-point): 2.5 min on 32 vCPUs (Intel Xeon).", "Our DFT code, r²SCAN single point with band energies (24 atoms, 32 k-points, bands at 4 k-points): 40 s on 4 vCPUs (Intel Xeon).", "Our DFT code, r²SCAN DFPT permittivity and Born charges with their ground state (24 atoms, 3×3×3 k-mesh): 20 min on 16 vCPUs (Intel Xeon).", "Our DFT code, r²SCAN DFPT Γ-point phonons with their ground state (24 atoms, 3×3×3 k-mesh): 68 min on 16 vCPUs (AMD EPYC).", "pydefect, finite-size charge corrections, 12 runs: 2 to 3 s each on 4 vCPUs (AMD EPYC), summing to 26 s.", "Its runs, timed or not, include those on the perfect crystal, and the semilocal search for the defect's structures."]}}